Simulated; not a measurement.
{"formula": "BiMn7O12", "space_group": "Im-3", "property": "magnetic ground state among collinear orders", "method": {"name": "r²SCAN", "program": "dft", "known_error": "On oxides and halides that come out as metals without a U in our tests, it told rightly whether a magnet has a net moment or is an antiferromagnet in 25 of 44, and gave moments to 32 of 38 that have no magnetic order. Its competing phases and elements may have used any of our builds. Put on one zero, their energies agreed within 0.13 meV per atom in nine of ten, but about one magnetic run in fifty ended in another state."}, "notes": ["The moments are spins alone, and a site's is that within a sphere whose radius is about 0.4 of its atom's shortest bond.", "A label such as Mn1 counts that element's sites, in the structure's order.", "The values with spin–orbit coupling rest on a further run, with no atom moved and the spins started along c. All the others leave it out.", "The polarisation is averaged over about 0.1 eV.", "Without a U, r²SCAN can turn an insulating oxide or halide with moments into a metal.", "r²SCAN can give a metal moments that are too large, or that the real one lacks, and can choose the wrong order.", "r²SCAN's large moments on Mn made several metals' volumes over 5% too large in our tests."], "caution": "Some of these results are doubtful; see the notes after them.", "values": {"magnetic_order": "ferromagnetic", "kind_of_order_is_decided_in_this_method": true, "net_moment_μB_per_formula_unit": 28.0, "magnetisation_T": 1.58, "site_moments_μB": {"Bi": 0.03, "Mn1": 3.4, "Mn2": 3.39, "O": 0.03}, "spin_polarisation_at_fermi_level_percent": 100, "whole_band_gap_of_the_insulating_spin_eV": 3.35, "with_spin_orbit": {"sizes_of_spin_moments_μB": {"Mn": 3.4}, "net_spin_moment_μB_per_formula_unit": 27.98}, "without_it_on_the_same_k_points": {"sizes_of_spin_moments_μB": {"Mn": 3.4}, "net_spin_moment_μB_per_formula_unit": 28.0}, "list_of_orders": [{"order": "parallel spins", "energy_meV_per_magnetic_atom": 0}, {"order": "spins opposed in 1/3 of the Mn1–Mn2 pairs at 3.22 Å and none of the Mn2–Mn2 pairs at 3.72 Å", "energy_meV_per_magnetic_atom": 8.2}, {"order": "spins opposed in 1/4 of the Mn1–Mn2 pairs at 3.22 Å and 1/3 of the Mn2–Mn2 pairs at 3.72 Å", "energy_meV_per_magnetic_atom": 31}, {"order": "spins opposed in all of the Mn1–Mn2 pairs at 3.22 Å and none of the Mn2–Mn2 pairs at 3.72 Å", "energy_meV_per_magnetic_atom": 52}]}, "structure": {"cell": {"a": 7.443}, "sites": [["Bi", "2a", 0, 0, 0], ["Mn", "6b", 0, 0.5, 0.5], ["Mn", "8c", 0.25, 0.25, 0.25], ["O", "24g", 0, 0.1757, 0.3091]], "relaxed_in": "r²SCAN", "starting_structure": "a calculated one from the Materials Project"}, "ground_state": {"method": "r²SCAN", "program": "dft", "energy_above_hull_meV_per_atom": 32}, "notes_on_the_results": {"notes": ["By their coarse meshes of k-points, the list's energies can be several meV off.", "The crystal's relaxation began in space group C2/m with 20 atoms in the primitive cell, and ended within 0.03 Å of the higher symmetry of space group Im-3.", "This is the lowest state found from nine collinear starts. The list's distances and energies, per Mn, are from rougher runs with fewer k-points, on the structure relaxed from parallel spins. With the two compared states relaxed and with the full k-points, the best other state lies 5.9 meV per Mn higher. The list leaves out further states, from +55 up.", "It is a half-metal, with its gap in the minority spin."]}}